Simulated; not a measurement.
{"formula": "BaSr2In2O6", "space_group": "I4mm", "property": "phonon spectrum", "method": {"name": "harmonic phonons by finite displacements in r²SCAN", "program": "Our DFT code for the forces and phonopy 4.13 for the interpolation, with our own scripts for the force constants and sums", "known_error": "In our tests of r²SCAN, 11 of 136 crystals with a measured structure had an imaginary mode, and in 7 crystals whose lowest mode was at 20i to 73i cm⁻¹, VASP's lay within 9 cm⁻¹ of it."}, "notes": ["The force constants are from frozen waves at 4 distinct wavevectors, on a superlattice that is at least 8 Å across.", "The LO–TO splitting is from Born charges and ε∞ found by perturbation theory in our DFT code with r²SCAN.", "The optical frequencies at Γ are without the shift of the longitudinal modes.", "The zone's boundary is listed only where a wave doubles the cell.", "The dispersion's lines are in the reciprocal axes of the conventional cell, and run from Γ up to the wave that doubles the primitive cell. A point with * is interpolated, which is least sure for the lowest branches, and can make a real mode imaginary. At ζ = 0 the longitudinal modes have their shift for that direction. On a superlattice under 10 Å across, a low mode with * can be off by half or more, as one was in our test of HfVGe.", "A negative frequency is an imaginary one.", "Wavevectors q are in the reciprocal axes of the conventional cell.", "The remaining notes are on the crystal's structure and ground state.", "The gap of an oxide of Zn, Cd, In or tetravalent Sn in r²SCAN is often half the real one."], "caution": "Some of these results are doubtful; see the notes after them.", "structure": {"cell": {"a": 4.143, "c": 20.713}, "sites": [["Ba", "2a", 0, 0, 0], ["Sr", "2a", 0, 0, 0.1837], ["Sr", "2a", 0, 0, 0.3643], ["In", "2a", 0, 0, 0.5843], ["In", "2a", 0, 0, 0.7811], ["O", "2a", 0, 0, 0.4827], ["O", "2a", 0, 0, 0.8807], ["O", "4b", 0, 0.5, 0.1057], ["O", "4b", 0, 0.5, 0.2637]], "relaxed_in": "r²SCAN", "starting_structure": "a calculated one from the Materials Project"}, "values": {"has_imaginary_modes": true, "most_imaginary_frequency_cm-1": -95, "most_imaginary_at": "q = (1/2, 1/2, 0)", "highest_frequency_cm-1": 699, "optical_frequencies_at_gamma_cm-1": [-55, -55, 67, 67, 101, 101, 124, 125, 125, 127, 131, 157, 157, 158, 177, 190, 190, 228, 238, 238, 261, 261, 270, 380, 543, 568, 568, 604, 604, 616], "highest_longitudinal_frequency_at_gamma_cm-1": 660, "frequencies_at_zone_boundary_cm-1": {"q = (1/2, 1/2, 0)": [-95, -88, -24, 68, 85, 90, 95, 99, 108, 133, 136, 141, 142, 147, 160, 169, 169, 237, 245, 253, 255, 273, 275, 291, 292, 357, 362, 404, 406, 497, 568, 667, 698], "q = (1/2, 0, 1/2)": [-62, 64, 74, 83, 85, 93, 94, 102, 120, 128, 129, 141, 155, 165, 170, 178, 208, 228, 233, 245, 256, 267, 278, 283, 313, 333, 376, 500, 565, 569, 606, 620, 659], "q = (0, 0, 1)": [-55, -55, 39, 39, 45, 45, 74, 91, 99, 99, 122, 139, 139, 148, 149, 149, 175, 190, 190, 191, 229, 238, 238, 261, 261, 371, 392, 558, 568, 568, 604, 604, 658]}, "dispersion_cm-1": {"(ζ, 0, 0)": {"ζ = 0": [-55, 0, 0, 0, 44, 67, 79, 101, 102, 124, 125, 127, 131, 145, 157, 157, 158, 177, 190, 198, 228, 238, 254, 261, 270, 357, 380, 543, 568, 580, 604, 616, 660], "ζ = 1/2*": [-62, 64, 74, 82, 85, 92, 94, 104, 119, 129, 132, 137, 155, 164, 168, 182, 208, 227, 233, 243, 256, 272, 274, 283, 314, 333, 376, 500, 565, 569, 606, 620, 659], "ζ = 7/12*": [-64, 60, 73, 78, 84, 88, 93, 113, 116, 128, 131, 140, 155, 161, 169, 178, 207, 223, 225, 241, 255, 272, 276, 282, 308, 338, 373, 502, 566, 569, 606, 619, 661], "ζ = 1": [-55, -55, 39, 39, 45, 45, 74, 91, 99, 99, 122, 139, 139, 148, 149, 149, 175, 190, 190, 191, 229, 238, 238, 261, 261, 371, 392, 558, 568, 568, 604, 604, 658]}, "(ζ, ζ, 0)": {"ζ = 0": [-55, 0, 0, 0, 44, 67, 79, 101, 102, 124, 125, 127, 131, 145, 157, 157, 158, 177, 190, 198, 228, 238, 254, 261, 270, 357, 380, 543, 568, 580, 604, 616, 660], "ζ = 1/4*": [-58, 31, 58, 69, 75, 79, 85, 106, 109, 132, 134, 153, 159, 162, 170, 175, 196, 208, 218, 222, 238, 245, 258, 267, 331, 336, 387, 495, 508, 534, 577, 654, 693], "ζ = 1/2": [-95, -88, -24, 68, 85, 90, 95, 99, 108, 133, 136, 141, 142, 147, 160, 169, 169, 237, 245, 253, 255, 273, 275, 291, 292, 357, 362, 404, 406, 497, 568, 667, 698]}, "(0, 0, ζ)": {"ζ = 0": [-55, -55, 0, 0, 0, 67, 67, 101, 101, 124, 125, 125, 130, 156, 157, 157, 166, 184, 190, 190, 228, 238, 238, 261, 261, 371, 393, 558, 568, 568, 604, 604, 657], "ζ = 1/2*": [-55, -55, 21, 21, 42, 60, 60, 100, 100, 116, 123, 131, 131, 151, 154, 154, 172, 188, 190, 190, 228, 238, 238, 261, 261, 371, 392, 558, 568, 568, 604, 604, 658], "ζ = 1": [-55, -55, 39, 39, 45, 45, 74, 91, 99, 99, 122, 139, 139, 148, 149, 149, 175, 190, 190, 191, 229, 238, 238, 261, 261, 371, 392, 558, 568, 568, 604, 604, 658]}}, "density_of_states": {"bin_width_cm-1": 40, "percent_of_modes": [2, 9, 13, 14, 11, 9, 11, 4, 3, 3, 1, 1, 3, 2, 4, 2, 3, 2], "percent_imaginary": 4.2}, "mean_frequency_cm-1": null, "zero_point_energy_meV_per_atom": null, "vibrational_entropy_J_per_K_mol_atoms": null, "isochoric_heat_capacity_J_per_K_mol_atoms": null}, "ground_state": {"method": "r²SCAN", "program": "our DFT code", "energy_above_hull_meV_per_atom": 46, "magnetic_order": "none"}, "notes_on_the_results": {"notes": ["There are imaginary modes at 4 of the 4 wavevectors that were calculated. The lowest calculated mode is 95i cm⁻¹ at q = (1/2, 1/2, 0). It has 65% of its kinetic energy on O and 34% on Sr, and moves the atoms mostly perpendicular to c. O moves furthest. So the crystal would distort at 0 K, unless zero-point motion prevents it. Heat can make such a structure stable, which harmonic phonons can't show.", "The sums over the modes don't count as values, since they need every mode to be real. With every imaginary mode, which is 4.2% of all, taken as a real one of the same size, the sums over the zone give a mean frequency of 246 cm⁻¹, a zero-point energy of 45.8 meV per atom, and at 298 K an entropy of 29.4 and a heat capacity of 21.5 J/(K·mol of atoms)."]}, "run_times": {"this_property": ["Our DFT code, r²SCAN single point (11 atoms, 200 k-points): 15 s on 4 vCPUs (AMD EPYC).", "Our DFT code, r²SCAN single point, 60 runs: from 8 s (11 atoms, 200 k-points) to 25 s (22 atoms, 100 k-points) on 16 vCPUs (AMD EPYC), summing to 17 min.", "Our DFT code, r²SCAN DFPT permittivity and Born charges with their ground state (11 atoms, 100 k-points, further k-points of its own for the field's response): 16 s on 16 vCPUs (AMD EPYC).", "phonopy, phonon spectrum and thermal properties from given force constants (11 atoms): 4 s on 4 vCPUs (AMD EPYC).", "phonopy, phonon density of states from given force constants (11 atoms): 3 s on 4 vCPUs (AMD EPYC).", "phonopy, phonon dispersion from given force constants (11 atoms): 2 s on 4 vCPUs (AMD EPYC).", "Together these used 4.5 vCPU-hours."]}}